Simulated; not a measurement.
{"material": "P4/nmm LaOCl(001) on Fm-3m TiN(100)", "what": "A dielectric film's permittivity, and the inverse capacitance of its ideal interface, calculated in r²SCAN+rVV10", "check_against_measurements": "The interface capacitance from this method failed its check against measurements, so it is only an ideal, abrupt interface's and shouldn't be taken for a real device's. On six measured capacitors it did worse than guessing, being about 60 m²/F too low for two of amorphous Al₂O₃, for which sapphire stood in, and from 7 too low to 9 too high for the others. The permittivities were far better than guessing, but also missed the bars that were set beforehand: the static one through a few crystals with soft modes, and the electronic one narrowly.", "cell": {"method": "Both lattices are from r²SCAN+rVV10 in VASP, and the electrode is strained to fit the film. This is the pair's smallest fit, whose faces needn't be those that would grow. The learned potential PET-MAD, with D3's dispersion, relaxed 32 placings and chose the endings and how the two lie. r²SCAN+rVV10 in our DFT code then relaxed the stack to 0.01 eV/Å, within any symmetry that it nearly had, and with the electrode's last 3 Å held where that potential left it. The DFT runs have no spin. It wasn't searched for unstable modes, and nothing tests whether the two would react.", "film": {"bulk_lattice_lengths_A": [4.099, 4.099, 6.889], "atoms": 30, "thickness_between_outer_atoms_A": 32.8, "plane_at_the_interface_before_relaxing": "1 Cl"}, "electrode": {"bulk_lattice_lengths_A": [4.233, 4.233, 4.233], "atoms": 20, "thickness_between_outer_atoms_A": 8.7, "plane_at_the_interface_before_relaxing": "2 Ti and 2 N", "strain_in_the_plane": "−3.1% and −3.1%"}, "shortest_distance_across": "2.76 Å, from the electrode's Ti to the film's Cl"}, "with_frozen_ions": {"method": "r²SCAN+rVV10, with electrons and then holes drawn in by a charged sheet over the film. The ions are frozen.", "program": "our DFT code", "no_value": "The gate changed the filling of the film's own levels by more than our limit, which is 2% of the added carriers, with both electrons and holes. That says nothing of a real stack's leakage, since this functional's gaps are too narrow and the levels may belong to the film's cut faces."}, "bulk_crystal": {"method": "The dielectric response of the film's bulk crystal in r²SCAN+rVV10, along the film's normal, at 0 K and in a fixed cell", "program": "our DFT code", "known_error": "Against measurements, the electronic value was 5% too high on average (41 crystals). The static one was a median of 5% off (43), but up to 60% too high where a mode is soft, and over three times too high in rutile.", "pressure_at_this_lattice_GPa": 0.2, "static_permittivity": 10.5, "electronic_permittivity": 3.95}, "structure": {"about": "As relaxed above. The first 30 atoms are the film's.", "cell_in_the_plane_A": [[4.099, 0.0], [0.0, 4.099]], "symbols": "Cl La O O La Cl Cl La O O La Cl Cl La O O La Cl Cl La O O La Cl Cl La O O La Cl Ti N Ti N Ti N Ti N Ti N Ti N Ti N Ti N Ti N Ti N", "positions_A": "2.04 0.01 50.14; -0.01 2.06 48.75; -0.01 0.01 47.53; 2.04 2.06 47.53; 2.04 0.01 46.32; -0.01 2.06 44.99; 2.04 0.01 43.18; -0.01 2.06 41.84; -0.01 0.01 40.63; 2.04 2.06 40.63; 2.04 0.01 39.42; -0.01 2.06 38.08; 2.04 0.01 36.27; -0.01 2.06 34.94; -0.01 0.01 33.73; 2.04 2.06 33.73; 2.04 0.01 32.51; -0.01 2.06 31.18; 2.04 0.01 29.37; -0.01 2.06 28.04; -0.01 0.01 26.82; 2.04 2.06 26.82; 2.04 0.01 25.61; -0.01 2.06 24.28; 2.04 0.01 22.46; -0.01 2.06 21.14; -0.01 0.01 19.92; 2.04 2.06 19.92; 2.04 0.01 18.71; 4.09 2.06 17.36; 4.09 2.06 6.22; 4.09 0.01 6.00; 4.09 0.01 8.25; 4.09 2.06 8.24; 4.09 2.06 10.37; 4.09 0.01 10.38; 4.09 0.01 12.51; 4.09 2.06 12.51; 4.09 2.06 14.59; 4.09 0.01 14.71; 2.04 0.01 6.22; 2.04 2.06 6.00; 2.04 2.06 8.25; 2.04 0.01 8.24; 2.04 0.01 10.36; 2.04 2.06 10.38; 2.04 2.06 12.51; 2.04 0.01 12.50; 2.04 0.01 14.52; 2.04 2.06 14.71"}, "run_times": ["structure search with the learned potential PET-MAD and D3 (50 atoms): 78 s on 16 vCPUs (AMD EPYC).", "r²SCAN+rVV10 relaxation of the stack in our DFT code (50 atoms): 67 s on 16 vCPUs (AMD EPYC).", "r²SCAN+rVV10 gating of the stack with frozen ions in our DFT code, 2 runs (50 atoms): 98 to 125 s each on 16 vCPUs (AMD EPYC, Intel Xeon).", "r²SCAN+rVV10 dielectric response of the bulk crystal in our DFT code (6 atoms): 34 s on 16 vCPUs (AMD EPYC)."]}